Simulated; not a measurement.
{"film": "amorphous InGaZnO₄ (cooled at 270 K/ps)", "defect": "an oxygen vacancy", "method": "Plane-wave PAW DFT in VASP 6.6.1, with the potentials In_d, Ga_d_GW, Zn, O and H, at 450 eV, in a periodic amorphous cell of about 72 metal atoms, made self-consistent at the one k-point (¼, ¼, ¼). Each run begins with a rough one in PBEsol, which in a charged cell gives a BRMIX warning, as it starts from neutral atoms. Every run is a single point at a structure that r²SCAN relaxed in our DFT code, in a cell that a learned potential had quenched. A defect's structure is a minimum from a search about one site. It needn't be the lowest there, nor its charge the stable one. The cell has one defect for about 100 O, and a uniform background cancels any charge. Its O are matched to the perfect film's by the least movement, which also names any vacant site, and a distance from the defect is from the nearest of that site and its H. r²SCAN and LAK are meta-GGAs, and HSE06 is a screened hybrid. A hyperfine coupling, as ESR or ENDOR sees it, is between the cell's one unpaired electron and a nucleus, with the atoms at rest, scalar relativity and no spin–orbit coupling. It has an isotropic (Fermi contact) part and a dipolar one, and its principal values include both. The core's polarisation is included for O, and left out for the metals. The nuclear g-factors are 5.586 for ¹H, −0.758 for ¹⁷O, 1.231 for ¹¹⁵In, 1.344 for ⁶⁹Ga and 0.350 for ⁶⁷Zn, from PySCF's table. An atom's spin is that within its own sphere, so the atoms' spins add up to less than one, and H's small sphere holds only about 37% of a neutral H atom's. The spread is the share of the atoms over which the spin lies, by the participation ratio of their spins' sizes. The pattern's standard deviation is that in field of all the ESR lines together, resolved splittings included, from the couplings of all the cell's In, Ga and H, taken as those isotopes, over all directions, at a g of 2 and in a much greater field. It isn't one line's width, and where one nucleus gives most of it, ESR may see separate lines. In, Ga and Zn count as bonded to O within 2.65, 2.35 and 2.5 Å, and to H within 2.45, 2.2 and 2.25, and H to O within 1.3.", "film's_making": "The film is modelled by 8 cubic, periodic and stoichiometric cells of 168 atoms, with no surface and no hydrogen of their own. A learned potential cooled each from a melt, at 270 K/ps from 1,900 to 700 K, at no pressure. r²SCAN relaxed the cells to zero pressure, though a cube keeps a shear stress of about 1 GPa, and aged them: it put a vacancy (neutral, and +2) or a proton at each O, or a hydride beside each metal atom, relaxed, undid that and relaxed again, and kept any form that was over 0.04 eV lower with no O–O or metal–metal bond. A wider search can still find lower ones. A sputtered or ALD film isn't made so, and its structure may differ.", "known_errors": "Such a form is almost never the stable one, and many sites have none. Of about 2,100, 99% lay over the mean of the two neighbouring charges in HSE06, and a neutral H atom by 1.7 to 3.2 eV. In eight small radicals in r²SCAN, each element's largest principal values were on average within 3% of those of PySCF with all electrons. In another, whose spin lies in a p orbital of O, r²SCAN's isotropic part there was 50% too large, and HSE06's 4%. At a Zn with spin in its d shell, the core's term that is left out can exceed the isotropic coupling. In six defects' cells in r²SCAN, four k-points moved the largest isotropic coupling by at most 3%, though in three the gap closed, so a larger cell, which wasn't tried, might not hold the electron so. LAK's and HSE06's values are at r²SCAN's structure, and would differ at their own. No second code has repeated a film.", "lab_check": "Against the largest principal values at ten nuclei, of interstitial Zn in ZnSe, H in CaF₂, muonium in MgO and the radicals ZnH, GaO and InO, HSE06's median miss was 5%, with eight within 30%, which passes our bars of 15% and three quarters. r²SCAN's was 5%, and LAK's 6%. But the only Ga and In among them, in GaO and InO, were 46 and 68% too small in HSE06, 30 and 44% in r²SCAN, and 10 and 12% in LAK. We found no measured coupling of a vacancy, or in a film.", "series": "Hyperfine couplings: oxygen vacancies in amorphous InGaZnO₄ (cooled at 270 K/ps)", "cell": {"name": "cell 1, site 88", "atoms_with_no_defect": "In24 Ga24 Zn24 O96", "side_Å": 13.06, "film's_density_g/cm³": 5.75}, "charge": "+1", "metals_about_the_vacant_site_in_the_perfect_film": "In2Ga", "atoms_within_4_Å_of_the_defect_or_described_below,_by_their_numbers_in_this_cell,_xyz_in_Å": "the vacant site: 0.00 0.00 0.00; Ga 41: -1.34 -1.24 0.17; In 1: -0.30 1.81 0.87; O 133: 1.46 0.87 1.68; In 6: 2.51 0.34 -0.02; O 88: -0.53 -2.00 1.58; O 153: 1.01 2.44 -0.63; O 138: 2.20 -1.72 -0.24; O 115: -2.03 2.05 -0.34; O 163: -2.80 -0.42 1.08; O 164: -0.77 1.01 -2.89; O 123: 2.49 0.70 -2.07; Ga 24: -2.42 1.36 -2.06; O 81: -2.45 -2.31 -0.82; In 18: 1.16 -3.08 1.16; In 5: 1.09 2.07 -2.69; O 148: -1.56 2.36 2.48; Ga 30: 1.84 0.07 3.33; Zn 68: -3.14 1.38 1.79; O 159: 1.83 -1.71 3.04; In 16: -2.77 -4.10 -1.70; Zn 49: -1.22 -1.94 3.35", "electrons": "one more than O²⁻, OH⁻, H⁻ and H₂ need", "spin's_spread": {"r²SCAN": 0.035, "LAK": 0.036, "HSE06": 0.031}, "atom_with_the_most_spin_in_its_sphere": {"r²SCAN": "Ga 41", "LAK": "Ga 41", "HSE06": "Ga 41"}, "nuclei,_which_are_any_H_and_the_atoms_with_the_most_spin_or_contact_density": [{"nucleus": "⁶⁹Ga of atom 41", "neighbours": "O at 1.80, 1.83 and 1.90 Å; nearest metal In at 2.95 Å", "from_the_defect_Å": 1.83, "in_the_perfect_film": "O at 1.80, 1.81, 1.84 and 1.91 Å; nearest metal In at 3.00 Å", "moved_from_there_Å": 0.13, "spin_in_s,_p_and_d": {"r²SCAN": "0.112 0.114 0.004", "LAK": "0.114 0.110 0.003", "HSE06": "0.115 0.115 0.007"}, "isotropic_coupling_MHz": {"r²SCAN": 2168, "LAK": 2227, "HSE06": 2190}, "principal_values_MHz": {"r²SCAN": [2096, 2099, 2310], "LAK": [2151, 2153, 2376], "HSE06": [2116, 2119, 2337]}}, {"nucleus": "¹⁷O of atom 88", "neighbours_(and_how_many_O_each_metal_has)": "Ga at 1.80 Å (3 O), Zn at 1.89 Å (4 O), In at 2.05 Å (6 O)", "from_the_defect_Å": 2.61, "in_the_perfect_film": "Ga at 1.80 Å (4 O), Zn at 1.89 Å (4 O), In at 2.06 Å (6 O)", "moved_from_there_Å": 0.45, "spin_in_s,_p_and_d": {"r²SCAN": "0.007 0.065 0.000", "LAK": "0.007 0.069 0.000", "HSE06": "0.007 0.062 0.000"}, "isotropic_coupling_MHz": {"r²SCAN": -59.4, "LAK": -61.2, "HSE06": -59.0}, "principal_values_MHz": {"r²SCAN": [-45.7, -46.4, -86.1], "LAK": [-47.9, -48.3, -87.4], "HSE06": [-45.4, -46.5, -85.2]}}, {"nucleus": "¹⁷O of atom 163", "neighbours_(and_how_many_O_each_metal_has)": "Ga at 1.90 Å (3 O), Zn at 1.97 Å (5 O), Ga at 2.02 Å (4 O), In at 2.19 Å (6 O)", "from_the_defect_Å": 3.03, "in_the_perfect_film": "Ga at 1.91 Å (4 O), Zn at 1.97 Å (5 O), Ga at 2.01 Å (4 O), In at 2.20 Å (6 O)", "moved_from_there_Å": 0.07, "spin_in_s,_p_and_d": {"r²SCAN": "0.005 0.043 0.000", "LAK": "0.005 0.044 0.000", "HSE06": "0.006 0.041 0.000"}, "isotropic_coupling_MHz": {"r²SCAN": -48.4, "LAK": -49.8, "HSE06": -50.9}, "principal_values_MHz": {"r²SCAN": [-39.6, -39.7, -65.9], "LAK": [-41.2, -41.5, -66.8], "HSE06": [-42.0, -42.4, -68.3]}}, {"nucleus": "¹¹⁵In of atom 1", "neighbours": "O at 2.09, 2.11, 2.13, 2.15 and 2.25 Å; nearest metal Ga at 2.97 Å", "from_the_defect_Å": 2.03, "in_the_perfect_film": "O at 2.07, 2.10, 2.11, 2.15, 2.26 and 2.45 Å; nearest metal Ga at 2.98 Å", "moved_from_there_Å": 0.1, "spin_in_s,_p_and_d": {"r²SCAN": "0.013 0.017 0.007", "LAK": "0.011 0.017 0.007", "HSE06": "0.015 0.018 0.007"}, "isotropic_coupling_MHz": {"r²SCAN": 384, "LAK": 311, "HSE06": 420}, "principal_values_MHz": {"r²SCAN": [361, 363, 429], "LAK": [287, 289, 358], "HSE06": [394, 396, 470]}}, {"nucleus": "⁶⁷Zn of atom 49", "neighbours": "O at 1.89, 1.91, 1.93 and 2.08 Å; nearest metal Ga at 2.78 Å", "from_the_defect_Å": 4.06, "in_the_perfect_film": "O at 1.89, 1.92, 1.93 and 2.12 Å; nearest metal Ga at 2.77 Å", "moved_from_there_Å": 0.12, "spin_in_s,_p_and_d": {"r²SCAN": "0.002 0.003 0.002", "LAK": "0.002 0.003 0.002", "HSE06": "0.002 0.003 0.001"}, "isotropic_coupling_MHz": {"r²SCAN": 10.3, "LAK": 9.4, "HSE06": 9.5}, "principal_values_MHz": {"r²SCAN": [9.5, 9.6, 11.8], "LAK": [8.5, 8.7, 10.9], "HSE06": [8.8, 8.9, 10.8]}}, {"nucleus": "¹¹⁵In of atom 16", "neighbours": "O at 2.02, 2.03, 2.08 and 2.12 Å; nearest metal Zn at 3.18 Å", "from_the_defect_Å": 5.23, "in_the_perfect_film": "O at 2.02, 2.03, 2.09 and 2.13 Å; nearest metal Zn at 3.22 Å", "moved_from_there_Å": 0.11, "spin_in_s,_p_and_d": {"r²SCAN": "0.003 0.002 0.001", "LAK": "0.002 0.002 0.001", "HSE06": "0.003 0.002 0.001"}, "isotropic_coupling_MHz": {"r²SCAN": 82.6, "LAK": 64.1, "HSE06": 75.5}, "principal_values_MHz": {"r²SCAN": [79.4, 79.6, 88.9], "LAK": [60.8, 61.1, 70.5], "HSE06": [72.1, 72.4, 82.0]}}], "ESR_pattern's_standard_deviation_mT": {"whole": {"r²SCAN": 95.8, "LAK": 95.0, "HSE06": 98.1}, "without_the_nucleus_that_adds_most": {"r²SCAN": 40.7, "LAK": 33.0, "HSE06": 44.1}}, "run_times": ["r²SCAN single point with spin, and hyperfine couplings, in VASP (167 atoms): 1,293 s on 16 vCPUs (Intel Xeon).", "LAK single point with spin, and hyperfine couplings, in VASP (167 atoms): 1,809 s on 16 vCPUs (Intel Xeon).", "HSE06 single point with spin, and hyperfine couplings, in VASP (167 atoms): 4,061 s on 32 vCPUs (AMD EPYC)."]}